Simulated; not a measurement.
{"formula": "Nd3Zn11", "space_group": "Immm", "property": "optical response and colour of a metal", "method": {"name": "r²SCAN", "program": "our DFT code", "known_error": "In our tests on 21 metals, its reflectance near 633 nm missed the measured one by 4 percentage points in the median, but by 19 to 28 in copper, TiN and AuAl₂, and in an earlier test by 38 in VN."}, "notes": ["The spectrum is that of independent particles, without local fields or spin–orbit coupling. The free electrons' damping isn't calculated, but taken as 0.1 eV. The transitions between bands are smeared by 0.1 eV, and their lifetimes, which would smooth peaks and dips, are left out.", "A reflectance is a flat surface's at normal incidence, and the colour is that of its mirror reflection in daylight. They and ε are means over polarisations. The film is free-standing and has that mean ε, and the sunlight is AM1.5G. The sphere is far smaller than the wavelength, and a value for a range is a mean over photon energy.", "The 4f electrons of Nd are held in the core, so every transition from or to them is missing.", "The lowest plasmon is taken as the first energy at which ε₁ rises through zero with an ε₂ under 2, or under 5 if that zero is sharp. The strongest peak of energy loss can lie far higher. Over 8 eV ε₁ often grazes zero, so the plasmon can be many eV wide, and another zero could have counted. Its energy hasn't been tested against measurement.", "The remaining notes are on the crystal's structure and ground state.", "Nd is calculated as trivalent, with its 4f electrons held in the core, so their moment and levels are left out. Its PAW file is pslibrary's, regenerated with an added f projector that was set by agreement with VASP."], "structure": {"cell": {"a": 4.429, "b": 8.806, "c": 13.232}, "sites": [["Nd", "2a", 0, 0, 0], ["Nd", "4i", 0, 0, 0.2955], ["Zn", "2d", 0.5, 0, 0.5], ["Zn", "4h", 0, 0.1828, 0.5], ["Zn", "8l", 0, 0.2816, 0.1397], ["Zn", "8l", 0, 0.3587, 0.344]], "relaxed_in": "r²SCAN", "starting_structure": "a calculated one from the Materials Project"}, "values": {"unscreened_plasma_energy_of_free_electrons_eV": 3.5, "least_unscreened_plasma_energy_over_polarisations_eV": 2.81, "polarisation_of_plasmon_and_onset": "along a", "lowest_plasmon_eV": 13.03, "interband_onset_eV": null, "reflectance_percent": {"450 nm": 59, "550 nm": 57, "633 nm": 61, "650 nm": 61}, "permittivity_at_633_nm": {"ε1": -6.5, "ε2": 23}, "interband_ε2": {"0.5 eV": 78, "0.75 eV": 50, "1 eV": 42, "1.25 eV": 34, "1.5 eV": 31, "2 eV": 22, "3 eV": 14, "5 eV": 7.3}, "plasmonic_quality_−ε1/ε2_at_633_nm": 0.29, "colour_CIELAB": {"L*": 81, "a*": 2, "b*": -1, "C*": 2}, "sunlight_absorbed_by_an_opaque_piece_percent": 37, "daylight_through_a_10_nm_film_percent": 21, "width_of_hyperbolic_range_eV": 0.0, "absorption_of_a_small_sphere_in_water_um2_per_um3": {"400 to 700 nm": 14, "700 to 1350 nm": 4.5}, "mean_interband_ε2_from_800_to_2500_nm": 44}, "ground_state": {"method": "r²SCAN", "program": "our DFT code", "energy_above_hull_meV_per_atom": 11, "magnetic_order_without_4f_moments": "none"}, "notes_on_the_results": {"notes": ["The free electrons' plasma energy is 3.50 eV (4.3 along a, 2.8 along b and 3.2 along c). The plasmon is given for light polarised along a, where the crystal conducts best. That polarisation's ε₁ first rises through zero at 2.14 eV, but with an ε₂ of 15 that is too damped to count as a plasmon. The lowest zero that is sharp, or has little loss, is the plasmon at 13.03 eV.", "For light polarised along a, the ε₂ of the transitions between bands is already over 1 at 0.3 eV, the lowest energy that is looked at, so no onset is given. A clear window, in which it stays under 1 just above the plasmon, is looked for only where the plasmon lies under 5 eV.", "At 633 nm, by axis, ε is −2.8 + 17i along a, −10 + 29i along b and −6.7 + 23i along c. Depending on the polarisation, it reflects 54% along a, 66% along b and 62% along c, a contrast of 12 points.", "The absorption of a small sphere of it in water has no strong, clear peak between 0.5 and 5 eV, but rises to 73 μm² per μm³ by 5 eV. The sphere's plasmon needs ε₁ near −3.5 and a small ε₂.", "From 0.75 eV to 1.19 eV, ε₁ is negative for one polarisation and positive for another, and that is the widest of several such stretches. But to count as hyperbolic it has to be larger in size than ε₂ in both, and no such range is 0.05 eV wide. Within that stretch it comes nearest at 0.88 eV, where ε is −24 + 40i along a, 6.6 + 54i along b and −3.9 + 40i along c."]}, "run_times": {"this_property": ["Our DFT code, r²SCAN single point with independent-particle optics (14 atoms, 288 k-points, 91 empty bands): 12 min on 16 vCPUs (AMD EPYC)."]}}